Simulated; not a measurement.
{"material": "amorphous Ge₄₃As₁₇Se₄₀", "nominal_atomic_percent": {"As": 17.0, "Ge": 43.0, "Se": 40.0}, "how_its_cells_were_made": "A learned potential (a NEP) cooled 6 melts of about 100 atoms (starting temperature 1200 K) at 0.7 K/ps, under 0.3 GPa, and another, PET-MAD, annealed them. VASP, in r²SCAN+rVV10 without spin, then relaxed each glass's atoms and volume at 0 K. The melts were cooled under a load, which was chosen to bring six trial glasses near their measured densities. So fast a quench leaves more disorder than a real glass has, and the composition may really crystallise or unmix.", "cell": "Number 6 of 6. One cell's values scatter about the glass's.", "atoms_in_the_cell": {"As": 18, "Ge": 44, "Se": 41}, "structure": {"method": "A learned potential's quench, last relaxed in r²SCAN+rVV10 by our DFT code.", "cubic_cell_side_angstrom": 14.175, "positions_angstrom": {"As": [[14.14, 1.35, 5.06], [8.77, 12.98, 7.71], [13.7, 11.54, 10.8], [8.87, 0.12, 2.2], [7.49, 0.79, 4.24], [2.13, 0.95, 6.26], [0.28, 9.62, 12.15], [13.96, 13.12, 4.37], [8.07, 10.03, 11.6], [11.58, 13.48, 4.96], [4.5, 1.92, 13.37], [9.73, 11.88, 11.64], [8.38, 2.21, 1.01], [11.04, 12.08, 7.8], [6.39, 2.29, 2.55], [3.85, 8.64, 7.74], [3.58, 7.37, 9.83], [3.47, 1.89, 4.41]], "Ge": [[11.31, 5.73, 0.27], [2.45, 10.43, 8.67], [5.9, 5.79, 8.96], [12.55, 1.08, 12.44], [13.37, 13.38, 1.98], [6.54, 9.67, 13.8], [1.47, 8.74, 10.17], [0.82, 7.1, 2.86], [2.75, 0.68, 11.87], [9.72, 3.45, 2.66], [5.13, 1.71, 9.26], [1.24, 0.32, 1.14], [1.35, 2.8, 3.55], [6.67, 2.15, 11.41], [0.77, 5.58, 13.34], [4.32, 6.26, 0.94], [0.25, 1.0, 9.43], [11.36, 6.91, 4.2], [7.22, 11.07, 7.69], [3.12, 0.07, 2.76], [8.51, 13.39, 10.07], [9.11, 5.47, 11.2], [4.41, 8.1, 4.29], [13.57, 12.91, 12.88], [0.79, 5.06, 4.42], [1.82, 3.1, 7.45], [8.86, 2.8, 4.86], [1.48, 2.77, 1.11], [4.76, 13.42, 9.07], [13.28, 9.8, 7.95], [3.06, 10.55, 1.79], [12.55, 8.16, 11.91], [8.27, 12.89, 0.1], [6.85, 9.35, 9.52], [7.0, 4.01, 7.53], [9.16, 3.12, 8.37], [6.55, 11.49, 2.74], [1.64, 8.07, 6.52], [8.97, 7.8, 12.19], [11.29, 0.3, 2.71], [11.39, 10.99, 10.04], [4.98, 0.73, 1.27], [10.35, 10.4, 6.1], [3.51, 3.91, 0.21]], "Se": [[10.66, 11.48, 3.97], [10.48, 2.27, 6.56], [2.04, 9.04, 3.65], [8.04, 9.75, 5.89], [2.7, 4.83, 12.28], [7.81, 7.36, 8.69], [5.76, 12.74, 0.55], [13.83, 3.17, 8.34], [12.76, 5.15, 5.24], [9.67, 5.75, 2.24], [3.27, 3.22, 9.37], [9.06, 1.58, 10.36], [2.36, 5.16, 6.3], [8.45, 10.65, 1.1], [7.67, 4.77, 5.4], [11.92, 2.57, 2.58], [4.22, 5.86, 3.31], [0.62, 2.02, 11.78], [12.12, 0.3, 10.12], [6.75, 4.74, 11.12], [11.17, 8.56, 10.02], [12.84, 7.92, 2.49], [3.57, 12.12, 3.7], [0.13, 7.57, 8.54], [5.26, 12.26, 7.0], [5.29, 9.33, 2.18], [9.89, 4.24, 13.02], [6.32, 12.87, 10.87], [4.96, 9.02, 10.97], [7.32, 7.35, 13.83], [1.9, 13.07, 13.46], [13.75, 4.06, 0.51], [5.96, 1.94, 7.02], [13.01, 11.49, 0.61], [13.33, 5.94, 11.62], [10.86, 8.22, 13.68], [10.44, 4.92, 9.28], [1.78, 7.26, 0.61], [11.82, 8.59, 6.34], [2.74, 12.5, 9.87], [1.12, 10.68, 6.66]]}}, "density": {"method": "The volume that VASP's r²SCAN+rVV10 gave after the learned potential's quench.", "known_error": "It was about 4% under the measured density in 32 chalcogenide glasses and films.", "g_per_cm3": 4.54}, "thermal_conductivity": {"method": "Calculated by the harmonic theory of Allen and Feldman, in r²SCAN+rVV10 without spin, by our plane-wave PAW DFT code. That relaxed the cell's atoms again at its volume, to 0.003 eV/Å, and found its force constants by perturbation theory, at 300 eV and Γ. They were interpolated to 4×4×4 wavevectors, with the long-ranged forces of the Born charges. A mode's diffusivity sums its couplings to the others by the heat flux, and we gave that sum's delta function a Gaussian's standard deviation of 0.44 meV, which is four spacings of the lower half of the modes. The modes have Bose–Einstein statistics, and the structure is frozen at every temperature. Anharmonicity, the long free paths of sound waves, any electrons' heat and a film's interfaces are left out.", "known_error": "It usually reads low, and it failed its check on changes. For about 35 chalcogenide glasses and films at room temperature, it gave a median of about 0.75 of the measured value, and 0.6 to 1.15 for eight in ten. Most bulk selenides read about 0.7, as did Ge₂Sb₂Te₅, the best-measured film, while one laboratory's films and two Te-rich glasses mostly read high. It followed the changes among bulk Ge–Ga–Se glasses, but among like tellurides it did worse than assuming none. Other temperatures are unchecked, and many such glasses soften or crystallise below 600 K.", "at_300_k_w_per_m_k": 0.177, "along_x_y_and_z_at_300_k_w_per_m_k": [0.171, 0.187, 0.171], "by_temperature_w_per_m_k": {"100 K": 0.154, "150 K": 0.167, "200 K": 0.172, "250 K": 0.175, "300 K": 0.177, "400 K": 0.178, "500 K": 0.179, "600 K": 0.179}}, "dielectric_response": {"method": "Perturbation theory in r²SCAN+rVV10 by our DFT code, on one shifted k-point, with the ions' part from the harmonic modes at Γ. One soft mode can dominate that part in a cell.", "known_error": "These weren't checked against measurements, and defect levels in a quenched cell's gap can inflate them. In 99 chalcogenide cells the electronic constant was a median 6% above that of a method in VASP, and the static one 9%.", "electronic_dielectric_constant": 10.5, "static_dielectric_constant": 15.8, "mean_born_charges_e": {"As": -0.42, "Ge": 1.82, "Se": -1.77}}, "run_times": ["r²SCAN+rVV10 relaxation, perturbation theory with a field and Allen–Feldman sums in our DFT code (103 atoms): 1,151 s on 16 vCPUs (AMD EPYC)."]}